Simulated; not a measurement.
{"formula": "Zr2Al", "space_group": "Cmcm", "property": "relaxed structure and formation energy", "method": {"name": "r²SCAN", "program": "dft", "known_error": "On alloys and other crystals with few anions or none in our tests, it missed measured formation enthalpies by 0.05 eV per atom and volumes by 1.5% on average. Its competing phases and elements may have used any of our builds. Put on one zero, their energies agreed within 0.13 meV per atom in nine of ten, but about one magnetic run in fifty ended in another state."}, "notes": ["A learned potential took the relaxation's first steps, and DFT finished it. No distortion of lower symmetry was looked for, except any that an order of spins or orbitals brings, so the crystal may be unstable against one.", "The hull is built from a list of measured and predicted phases of these elements, in the same method. Most of those were relaxed by a learned potential and then loosely by DFT, which in a few left the potential's cell as it was.", "In our tests the cohesive energies of 22 transition metals missed by 0.4 eV per atom on average, and a compound carries its elements' errors in proportion.", "The states at the Fermi level are averaged over about 0.1 eV.", "A label such as Zr1 counts that element's sites, in the structure's order.", "The formation energy is relative to ω-Zr (lower in r²SCAN than its usual form) and fcc Al."], "structure": {"cell": {"a": 4.098, "b": 13.811, "c": 4.382}, "sites": [["Zr", "4c", 0, 0.0781, 0.25], ["Zr", "4c", 0, 0.7564, 0.25], ["Al", "4c", 0, 0.4132, 0.25]], "relaxed_in": "r²SCAN", "before_relaxation": {"source": "a calculated one from the Alexandria database", "space_group": "Cmcm", "cell": {"a": 4.122, "b": 13.761, "c": 4.384}, "sites": [["Zr", "4c", 0, 0.0782, 0.25], ["Zr", "4c", 0, 0.7561, 0.25], ["Al", "4c", 0, 0.4131, 0.25]]}}, "values": {"formation_energy_eV_per_atom": -0.341, "energy_above_hull_meV_per_atom": 63, "cohesive_energy_eV_per_atom": 5.33, "band_gap_eV": 0.0, "states_at_fermi_level_per_eV_per_atom": 0.82, "unenhanced_sommerfeld_coefficient_mJ_per_K2_per_mol_of_atoms": 1.93, "density_g_per_cm3": 5.61, "volume_Å3_per_atom": 20.67, "magnetic_order": "none", "dimensions_of_bonding": 3, "is_polar": false, "nearest_neighbours_Å": {"Zr–Al": 2.98}, "neighbours": {"Zr1": "6 Al (4 at 3.00 and 2 at 3.06 Å) and 6 Zr (2 at 3.07, 2 at 3.17 and 2 at 3.20 Å) [cuboctahedron]", "Zr2": "4 Al (2 at 2.98 and 2 at 3.21 Å) and 8 Zr (4 at 3.00, 2 at 3.17 and 2 at 3.20 Å) [cuboctahedron]", "Al": "10 Zr at 2.98 to 3.21 Å and 2 Al at 3.25 Å [cuboctahedron]"}, "lowest_mixture_of_other_formulas": [{"formula": "Zr3Al", "space_group": "Pm-3m", "share_of_atoms": 0.533, "formation_energy_eV_per_atom": -0.309, "structure_is_from": "the Materials Project"}, {"formula": "Zr4Al3", "space_group": "P6/mmm", "share_of_atoms": 0.467, "formation_energy_eV_per_atom": -0.512, "structure_is_from": "the Materials Project"}], "energy_above_that_mixture_meV_per_atom": 63}, "measured": ["Measured on Zr2Al (phase not stated): band gap 0 eV (metallic, no gap).", "Measured on Zr2Al (phase not stated): density 5.654 g/cm³ (X-ray density)."], "notes_on_the_results": {"notes": ["Another structure of this formula, one from the Materials Project in space group P6_3/mmc, lies 52 meV per atom below the crystal. That structure has a formation energy of −0.393 eV per atom and 20.6 Å³ per atom, and is listed with 6 atoms in its primitive cell. On its own mesh of k-points, that structure's gap is zero in r²SCAN. The Materials Project or the COD lists a sample in that space group.", "No lower state came from starting with parallel or opposed spins."]}, "run_times": {"relaxation_and_ground_state": ["The learned potential PET-MAD, first guess at the structure, which DFT may not use (6 atoms): 12 s on 4 vCPUs (Intel Xeon).", "r²SCAN single point, 11 runs: from 8 s (6 atoms, 280 k-points, light settings) to 21 s (6 atoms, 280 k-points, spin-polarised, light settings) on 4 vCPUs (Intel Xeon), summing to 2.5 min.", "r²SCAN relaxation (6 atoms, 336 k-points, 5 steps): 12 s on 4 vCPUs (Intel Xeon).", "r²SCAN single point with band energies (6 atoms, 400 k-points, bands at 302 k-points): 5 s on 16 vCPUs (Intel Xeon).", "Together these used 13 vCPU-minutes."]}}